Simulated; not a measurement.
{"formula": "Ca2Pt2Sn", "space_group": "C2/c", "property": "relaxed structure and formation energy", "method": {"name": "r²SCAN", "program": "our DFT code", "known_error": "On alloys and other crystals with few anions or none in our tests, it missed measured formation enthalpies by 0.05 eV per atom and volumes by 1.5% on average. Its competing phases and elements may have used any of our builds. Put on one zero, their energies agreed within 0.13 meV per atom in nine of ten, but about one magnetic run in fifty ended in another state."}, "notes": ["A learned potential took the relaxation's first steps, and DFT finished it. No distortion of lower symmetry was looked for, except any that an order of spins or orbitals brings, so the crystal may be unstable against one.", "The values with spin–orbit coupling rest on a further run, with no atom moved. All the others leave it out. In our tests on six compounds, our DFT code and VASP differed by 0.01 eV per atom on average in the coupling's effect on the formation energy.", "The hull is built from a list of measured and predicted phases of these elements, in the same method. Most of those were relaxed by a learned potential and then loosely by DFT, which in a few left the potential's cell as it was.", "In our tests the cohesive energies of 22 transition metals missed by 0.4 eV per atom on average, and a compound carries its elements' errors in proportion.", "The states at the Fermi level are averaged over about 0.1 eV.", "The formation energy is relative to fcc Ca, fcc Pt and grey Sn.", "Our list of phases has no other structure of this formula, so none was compared.", "r²SCAN puts grey tin, the reference for Sn, about 0.1 eV per atom too far below white tin, the metal (against the real difference in Mehl et al., arXiv:2010.07168). So a metal's formation energy can be about 0.1 eV too high for each Sn atom, as our fit to measured intermetallics also finds, with a wide scatter. That changes its energy above the hull only where elemental Sn is a competing phase."], "values": {"formation_energy_eV_per_atom": -1.025, "energy_above_hull_meV_per_atom": 0, "cohesive_energy_eV_per_atom": 4.78, "band_gap_eV": 0.0, "states_at_fermi_level_per_eV_per_atom": 0.5, "unenhanced_sommerfeld_coefficient_mJ_per_K2_per_mol_of_atoms": 1.19, "density_g_per_cm3": 8.66, "volume_Å3_per_atom": 22.59, "magnetic_order": "none", "formation_energy_with_spin_orbit_eV_per_atom": -0.997, "band_gap_with_spin_orbit_eV": 0.0, "states_at_fermi_level_with_spin_orbit_per_eV_per_atom": 0.5, "dimensions_of_bonding": 3, "is_polar": false, "nearest_neighbours_Å": {"Pt–Pt": 2.65, "Pt–Sn": 2.7, "Ca–Pt": 3.04}, "neighbours": {"Ca": "6 Pt at 3.04 to 3.18 Å, 4 Sn at 3.38 to 3.50 Å and 5 Ca at 3.63 to 3.79 Å", "Pt": "2 Pt at 2.65 and 3.08 Å, 2 Sn at 2.70 and 2.71 Å and 6 Ca at 3.04 to 3.18 Å", "Sn": "4 Pt (2 at 2.70 and 2 at 2.71 Å) and 8 Ca at 3.38 to 3.50 Å [distorted icosahedron]"}, "lowest_mixture_of_other_formulas": [{"formula": "Ca3Pt2Sn2", "space_group": "Pbcm", "share_of_atoms": 0.467, "formation_energy_eV_per_atom": -0.972, "structure_is_from": "Alexandria"}, {"formula": "Ca2Pt3", "space_group": "Immm", "share_of_atoms": 0.333, "formation_energy_eV_per_atom": -1.006, "structure_is_from": "Alexandria"}, {"formula": "CaPtSn", "space_group": "Pnma", "share_of_atoms": 0.2, "formation_energy_eV_per_atom": -1.0, "structure_is_from": "the Materials Project"}], "energy_above_that_mixture_meV_per_atom": -36}, "structure": {"cell": {"a": 9.958, "b": 5.662, "c": 8.233, "beta": 103.23}, "sites": [["Ca", "8f", 0.1505, 0.1445, 0.1501], ["Pt", "8f", 0.1337, 0.3645, 0.4986], ["Sn", "4e", 0, 0.6466, 0.25]], "relaxed_in": "r²SCAN", "before_relaxation": {"source": "a calculated one, made by putting other elements into a structure from the Materials Project or the Crystallography Open Database and relaxing it with the learned potential PET-OMat", "space_group": "C2/c", "cell": {"a": 9.994, "b": 5.736, "c": 8.298, "beta": 104}, "sites": [["Ca", "8f", 0.1495, 0.1451, 0.15], ["Pt", "8f", 0.1345, 0.3654, 0.4987], ["Sn", "4e", 0, 0.65, 0.25]]}}, "notes_on_the_results": {"notes": ["The relaxed crystal is itself among the listed phases, one built by analogy with a form of Ca₂Pt₂Ge.", "No lower state came from starting with parallel or opposed spins."]}, "run_times": {"relaxation_and_ground_state": ["The learned potential PET-MAD, first guess at the structure, which DFT may not use (10 atoms): 22 s on 4 vCPUs (AMD EPYC).", "Our DFT code, r²SCAN single point, 2 runs (10 atoms): 16 s (48 k-points, spin-polarised) and 16 s (160 k-points, light settings) on 4 vCPUs (AMD EPYC).", "Our DFT code, r²SCAN single point, 9 runs: from 10 s to 16 s (both of those: 10 atoms, 160 k-points, spin-polarised, light settings) on 16 vCPUs (AMD EPYC), summing to 1.9 min.", "Our DFT code, r²SCAN relaxation (10 atoms, 192 k-points, 5 steps): 13 s on 16 vCPUs (AMD EPYC).", "Our DFT code, r²SCAN single point with band energies (10 atoms, 200 k-points, bands at 297 k-points): 18 s on 16 vCPUs (AMD EPYC).", "Our DFT code, r²SCAN single point with density of states (10 atoms, 90 k-points, 720-point k-mesh for the density of states): 16 s on 16 vCPUs (AMD EPYC).", "Our DFT code, r²SCAN+SOC single point with density of states (10 atoms, 90 k-points, 720-point k-mesh for the density of states): 43 s on 16 vCPUs (AMD EPYC).", "Together these used 59 vCPU-minutes."]}}